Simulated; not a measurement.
{"formula": "KFeBr3", "space_group": "Pnma", "property": "altermagnetism and spin splitting", "method": {"name": "r²SCAN+U+rVV10 (U = 2.5 eV on Fe)", "program": "dft", "known_error": "Its classing of a given order agreed with a second analysis for all 137 antiferromagnets in our tests, and r²SCAN overstated the largest splitting by 40% in the one metal that we set against photoemission (Yang et al., arXiv:2405.12575)."}, "notes": ["These values belong to the calculated collinear order, which may well not be the real one, and another order would have others.", "A mean splitting is over a k-mesh with points where symmetry allows no splitting, which in our tests made it typically 5% too low, and can hide most of a small one.", "The remaining notes are on the crystal's structure and ground state.", "In our tests on five chlorides and bromides, the gap in r²SCAN with a U was up to 1.5 eV too narrow.", "r²SCAN+U+rVV10 can choose the wrong magnetic order, or give one to a crystal that really has none."], "caution": "Some of these results are doubtful; see the notes after them.", "values": {"is_altermagnet": true, "largest_spin_moment_within_a_sphere_μB": 3.61, "wave_type": "d", "mean_splitting_in_the_top_1_eV_of_filled_states_eV": 0.006, "mean_splitting_in_the_bottom_1_eV_of_empty_states_eV": 0.0, "largest_splitting_in_those_filled_states_eV": 0.073, "is_clearly_below_other_sorts_of_order": false, "best_other_order_less_best_altermagnet_meV_per_magnetic_atom": 0.1}, "measured": ["Measured: ordered moment 3.7 μB (for Fe, neutron diffraction)."], "structure": {"cell": {"a": 9.162, "b": 4.026, "c": 14.761}, "sites": [["K", "4c", 0.0624, 0.25, 0.1727], ["Fe", "4c", 0.3367, 0.25, 0.9472], ["Br", "4c", 0.222, 0.25, 0.792], ["Br", "4c", 0.3277, 0.25, 0.5071], ["Br", "4c", 0.4765, 0.25, 0.102]], "relaxed_in": "r²SCAN+U+rVV10 (U = 2.5 eV on Fe)", "starting_structure": "a calculated one from the Materials Project"}, "ground_state": {"method": "r²SCAN+U+rVV10", "program": "dft", "energy_above_hull_meV_per_atom": 0, "magnetic_order": "antiferromagnetic"}, "notes_on_the_results": {"notes": ["In the calculated order, spins are parallel out to 6.92 Å, and opposed in all of the Fe–Fe pairs at 7.41 Å and in all at 7.81 Å. The real crystal's pattern can be another.", "It is an altermagnet, of d-wave type. No translation or inversion takes one spin's atoms to the other's, but a twofold screw rotation does. So the two spins' bands are split, with a sign that changes across two surfaces through Γ. Of the orders that were searched, the best that isn't an altermagnet lies within 0.5 meV per Fe of it, which is too close to rank. That compares the best order of each sort on the structure and k-points of the search's rougher runs, and so leaves out what each gains by relaxing. The two oppose about the same shares of the near pairs of spins, so a list of orders by those shares may show them as one. An order that alternates from cell to cell is no altermagnet. For each of the 7 distinct ways to double the cell, the one that is most like this order was also run, with no atom moved from this order's own relaxed structure. The lowest of those, which alternates across the (100) planes, lies within 0.5 meV per Fe of it, which is too close to rank. The energy that is given for the best other order counts the lowest of the doubled cells too.", "The splittings leave out spin–orbit coupling, and are between each band and the same band of the other spin at its k-point. The largest splitting found in the top 1 eV of the filled states is 0.073 eV, between −1.05 and −0.97 eV from the valence top, at a point near k = (0.17, 0.19, 0.25). Bands are paired in order of energy, which understates a splitting where they cross. Here k is in the reciprocal axes of the conventional cell."]}, "run_times": {"this_property": ["r²SCAN+U+rVV10 single point, 8 runs (spin-polarised): from 19 s (20 atoms, 48 k-points) to 58 s (40 atoms, 24 k-points) on 16 vCPUs (AMD EPYC), summing to 5.1 min."]}}